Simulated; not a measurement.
{"formula": "BaAu3Ge", "space_group": "P4/nmm", "property": "vacancy", "of": {"defect": "Au vacancy", "site": ["Au", "4e", 0, 0, 0.5], "charge": 0}, "method": {"name": "r²SCAN supercell, relaxed in a fixed cell", "program": "dft", "known_error": "In 25 pure metals the vacancy's energy was 0.3 eV from the measured one on average and up to 1.1 eV off; no alloy or metallic compound was checked, and of magnetic compounds only two oxides, whose O vacancies were 0.3 and 0.9 eV too high."}, "notes": ["It is in a supercell of 60 atoms that repeats every 10.8 Å.", "Its cell was run without spin, so no moment was looked for.", "In the compound the chemical potential of Au is at most its element's, and wherever it is lower, the vacancy costs less by as much.", "An element's sites are numbered in the order in which the structure lists them.", "The values leave out spin–orbit coupling."], "structure": {"origin_choice": 2, "cell": {"a": 6.538, "c": 5.498}, "sites": [["Ba", "2a", 0.75, 0.25, 0], ["Au", "2c", 0.25, 0.25, 0.1764], ["Au", "4e", 0, 0, 0.5], ["Ge", "2c", 0.25, 0.25, 0.7145]], "relaxed_in": "r²SCAN", "starting_structure": "a calculated one from the Materials Cloud three-dimensional crystals database, as copied in the data set Massive Atomic Diversity"}, "values": {"formation_energy_with_its_atom_put_in_its_element_eV": 0.23, "the_same_with_no_atom_moved_eV": 0.52, "element_as": "fcc Au (space group Fm-3m)", "change_of_net_moment_muB": null}, "ground_state": {"method": "r²SCAN", "program": "dft", "energy_above_hull_meV_per_atom": 0, "magnetic_order": "none"}, "notes_on_the_results": {"notes": ["Of the sites that DFT relaxed, the cheapest is Au2.", "Relaxing moves the nearest atoms: 2 Ge by 0.07 Å outwards; 2 Au by 0.04 Å inwards.", "One Ba lies 7.5 Å away, about as far as the supercell reaches, yet its bond to one Ge, which is 7.0 Å from the defect, goes from 3.63 to 3.52 Å. So the distortion may be that of the defect and its copies together, and a lone one's may differ. A learned potential (PET-OMat) gave DFT its first guesses, and found no other low minimum by pushing the atoms around this vacancy. Also relaxed: Au1, 0.35 eV higher (its largest move is Ge's 0.18 Å). That comparison is only on the relaxation's coarser k-points."]}, "run_times": {"this_property": ["The learned potential PET-OMat, relaxations of a supercell with a vacancy (59 atoms, 2 defect positions): 54 s on 16 vCPUs (Intel Xeon).", "r²SCAN relaxation in a fixed cell, 3 runs (12 k-points): from 37 s (59 atoms, 5 steps) to 55 s (60 atoms, 5 steps) on 16 vCPUs (AMD EPYC), summing to 2.2 min.", "r²SCAN single point, 4 runs: from 21 s (59 atoms, 12 k-points) to 2.5 min (59 atoms, 120 k-points) on 16 vCPUs (AMD EPYC), summing to 4.4 min.", "r²SCAN single point (10 atoms, 72 k-points): 17 s on 4 vCPUs (Intel Xeon).", "Together these used 2.0 vCPU-hours.", "Its runs, timed or not, include those on the perfect crystal, but not any shared ones behind its element's energy."]}}